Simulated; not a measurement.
{"series": "on α-cristobalite SiO₂(101) with 4.9 single silanols per nm²: first PdL₂ binds at O–H and loses L as HL; and in this step HCOOH replaces the grafted group's L with O₂CH, releasing HL", "what_changes": "the ligand L", "about": "These values are gathered from the members' own records, and the series may have further members that aren't given here. A pair of members is compared in the methods that have both. The methods disagree on it if two put it in opposite orders, each by more than any stated margin, and it's otherwise too close to tell if one is within that margin. Signs are counted likewise. A percentage is null where the mean size is within the margin. Agreement between methods doesn't show that they're right.", "quantities": [{"quantity": "the barrier from the lowest earlier minimum on the surface to the saddle, in eV", "methods_and_checks": [{"for": ["acac"], "about": "Plane-wave PAW DFT on slabs in VASP 6.6.1, with no zero-point terms. A learned potential proposed the structures, r²SCAN+rVV10 converged them, and any other method is a single point on those. This sort of step missed our check against measurements. Against 4 measured apparent activation energies, of silanes with silica's OH and of water with Al–CH₃, with zero-point terms added, r²SCAN+rVV10 was off by 0.27 eV on average (31% of their mean size), and too low in 2. On the same structures the error was 0.26 eV (30%) in HSE06-D3(BJ), 0.28 eV (33%) in rev-vdW-DF2, 0.48 eV (56%) in RPBE. Of 5 differences over 0.3 eV between those cases, r²SCAN+rVV10 had the right sign in 3, and was off by 0.45 eV (55%) on average. One reference was measured in supercritical CO₂, and one is our slope through two measured rates. No barrier of a metal precursor, or on a nitride, was checked. As a rough test of energies, one molecule's ligand exchanges in r²SCAN+rVV10 released this share of a whole cycle's measured heat, which includes the film's condensation: 72% for Al₂O₃. These checks, and any counts of repeated searches, are from calculations in our DFT code, another code. On our DFT code's structures for 81 cases, VASP's barriers and energies differed from that code's by a mean 0.016 eV in r²SCAN+rVV10 (1.4% of their mean size), by 0.009 eV or less in HSE06-D3(BJ) and RPBE (under 1%), and by 0.031 eV in rev-vdW-DF2 (3%). In the 38 quickest of 64 cases that were repeated whole, r²SCAN+rVV10's values differed by a median 0.013 eV (1%). But three of those searches ended with another path or site, and had values up to fourfold, or 1.5 eV, apart. RPBE has no dispersion term, so can put a state that dispersion binds, as it does a large adsorbed molecule, far too high. The methods' agreement is therefore also counted without it. A value “on a cluster” is a hybrid's on the slab, corrected to the named method on a cluster that is cut from it, and so isn't independent of that hybrid's."}, {"for": ["hfac"], "about": "Plane-wave PAW DFT on slabs in VASP 6.6.1, with no zero-point terms. A learned potential proposed the structures, r²SCAN+rVV10 converged them, and any other method is a single point on those. This sort of step missed our check against measurements. Against 4 measured apparent activation energies, of silanes with silica's OH and of water with Al–CH₃, with zero-point terms added, r²SCAN+rVV10 was off by 0.27 eV on average (31% of their mean size), and too low in 2. On the same structures the error was 0.26 eV (30%) in HSE06-D3(BJ), 0.28 eV (33%) in rev-vdW-DF2, 0.48 eV (56%) in RPBE. Of 5 differences over 0.3 eV between those cases, r²SCAN+rVV10 had the right sign in 3, and was off by 0.45 eV (55%) on average. One reference was measured in supercritical CO₂, and one is our slope through two measured rates. No barrier of a metal precursor, or on a nitride, was checked. As a rough test of energies, one molecule's ligand exchanges in r²SCAN+rVV10 released this share of a whole cycle's measured heat, which includes the film's condensation: 72% for Al₂O₃. These checks, and any counts of repeated searches, are from calculations in our DFT code, another code. On our DFT code's structures for 81 cases, VASP's barriers and energies differed from that code's by a mean 0.016 eV in r²SCAN+rVV10 (1.4% of their mean size), by 0.009 eV or less in HSE06-D3(BJ) and RPBE (under 1%), and by 0.031 eV in rev-vdW-DF2 (3%). In the 38 quickest of 64 cases that were repeated whole, r²SCAN+rVV10's values differed by a median 0.013 eV (1%). But three of those searches ended with another path or site, and had values up to fourfold, or 1.5 eV, apart. RPBE has no dispersion term, so can put a state that dispersion binds, as it does a large adsorbed molecule, far too high. The methods' agreement is therefore also counted without it."}], "members": [{"member": "acac", "note": "Its own record lists a doubt.", "HSE06-D3(BJ)": 1.4, "rev-vdW-DF2": 1.27, "RPBE": 1.26, "ωB97M-V on a cluster": 1.35}, {"member": "hfac", "note": "Its own record lists a doubt.", "r²SCAN+rVV10": 1.5, "HSE06-D3(BJ)": 1.46, "rev-vdW-DF2": 1.5, "RPBE": 1.35}]}, {"quantity": "the saddle's energy from the gas, in eV", "methods_and_checks": [{"for": ["acac"], "about": "Plane-wave PAW DFT on slabs in VASP 6.6.1, with no zero-point terms. A learned potential proposed the structures, r²SCAN+rVV10 converged them, and any other method is a single point on those. This sort of step missed our check against measurements. Against 4 measured apparent activation energies, of silanes with silica's OH and of water with Al–CH₃, with zero-point terms added, r²SCAN+rVV10 was off by 0.27 eV on average (31% of their mean size), and too low in 2. On the same structures the error was 0.26 eV (30%) in HSE06-D3(BJ), 0.28 eV (33%) in rev-vdW-DF2, 0.48 eV (56%) in RPBE. Of 5 differences over 0.3 eV between those cases, r²SCAN+rVV10 had the right sign in 3, and was off by 0.45 eV (55%) on average. One reference was measured in supercritical CO₂, and one is our slope through two measured rates. No barrier of a metal precursor, or on a nitride, was checked. As a rough test of energies, one molecule's ligand exchanges in r²SCAN+rVV10 released this share of a whole cycle's measured heat, which includes the film's condensation: 72% for Al₂O₃. These checks, and any counts of repeated searches, are from calculations in our DFT code, another code. On our DFT code's structures for 81 cases, VASP's barriers and energies differed from that code's by a mean 0.016 eV in r²SCAN+rVV10 (1.4% of their mean size), by 0.009 eV or less in HSE06-D3(BJ) and RPBE (under 1%), and by 0.031 eV in rev-vdW-DF2 (3%). In the 38 quickest of 64 cases that were repeated whole, r²SCAN+rVV10's values differed by a median 0.013 eV (1%). But three of those searches ended with another path or site, and had values up to fourfold, or 1.5 eV, apart. RPBE has no dispersion term, so can put a state that dispersion binds, as it does a large adsorbed molecule, far too high. The methods' agreement is therefore also counted without it. A value “on a cluster” is a hybrid's on the slab, corrected to the named method on a cluster that is cut from it, and so isn't independent of that hybrid's."}, {"for": ["hfac"], "about": "Plane-wave PAW DFT on slabs in VASP 6.6.1, with no zero-point terms. A learned potential proposed the structures, r²SCAN+rVV10 converged them, and any other method is a single point on those. This sort of step missed our check against measurements. Against 4 measured apparent activation energies, of silanes with silica's OH and of water with Al–CH₃, with zero-point terms added, r²SCAN+rVV10 was off by 0.27 eV on average (31% of their mean size), and too low in 2. On the same structures the error was 0.26 eV (30%) in HSE06-D3(BJ), 0.28 eV (33%) in rev-vdW-DF2, 0.48 eV (56%) in RPBE. Of 5 differences over 0.3 eV between those cases, r²SCAN+rVV10 had the right sign in 3, and was off by 0.45 eV (55%) on average. One reference was measured in supercritical CO₂, and one is our slope through two measured rates. No barrier of a metal precursor, or on a nitride, was checked. As a rough test of energies, one molecule's ligand exchanges in r²SCAN+rVV10 released this share of a whole cycle's measured heat, which includes the film's condensation: 72% for Al₂O₃. These checks, and any counts of repeated searches, are from calculations in our DFT code, another code. On our DFT code's structures for 81 cases, VASP's barriers and energies differed from that code's by a mean 0.016 eV in r²SCAN+rVV10 (1.4% of their mean size), by 0.009 eV or less in HSE06-D3(BJ) and RPBE (under 1%), and by 0.031 eV in rev-vdW-DF2 (3%). In the 38 quickest of 64 cases that were repeated whole, r²SCAN+rVV10's values differed by a median 0.013 eV (1%). But three of those searches ended with another path or site, and had values up to fourfold, or 1.5 eV, apart. RPBE has no dispersion term, so can put a state that dispersion binds, as it does a large adsorbed molecule, far too high. The methods' agreement is therefore also counted without it."}], "members": [{"member": "acac", "note": "Its own record lists a doubt.", "r²SCAN+rVV10": 0.39, "HSE06-D3(BJ)": 0.52, "rev-vdW-DF2": 0.45, "RPBE": 1.03, "ωB97M-V on a cluster": 0.51}, {"member": "hfac", "note": "Its own record lists a doubt.", "r²SCAN+rVV10": 0.51, "HSE06-D3(BJ)": 0.51, "rev-vdW-DF2": 0.61, "RPBE": 1.03}], "agreement": {"margin": 0.03, "all methods but RPBE and ωB97M-V on a cluster": {"on_each_member's_sign": {"agree": 2, "disagree": 0}, "on_each_pair's_order": {"agree": 0, "disagree": 0, "too_close_to_tell": 1}}, "all methods": {"on_each_member's_sign": {"agree": 2, "disagree": 0}, "on_each_pair's_order": {"agree": 0, "disagree": 0, "too_close_to_tell": 1}}, "HSE06-D3(BJ) against r²SCAN+rVV10": {"on_each_member's_sign": {"agree": 2, "disagree": 0}, "on_each_pair's_order": {"agree": 0, "disagree": 0, "too_close_to_tell": 1}, "mean_difference": 0.065, "mean_absolute_difference_as_percent_of_the_mean_size": 14.4, "mean_absolute_difference_in_changes_between_members_as_percent_of_their_mean_size": 108.3}, "rev-vdW-DF2 against r²SCAN+rVV10": {"on_each_member's_sign": {"agree": 2, "disagree": 0}, "on_each_pair's_order": {"agree": 1, "disagree": 0}, "mean_difference": 0.08, "mean_absolute_difference_as_percent_of_the_mean_size": 17.8, "mean_absolute_difference_in_changes_between_members_as_percent_of_their_mean_size": 33.3}, "RPBE against r²SCAN+rVV10": {"on_each_member's_sign": {"agree": 2, "disagree": 0}, "on_each_pair's_order": {"agree": 0, "disagree": 0, "too_close_to_tell": 1}, "mean_difference": 0.58, "mean_absolute_difference_as_percent_of_the_mean_size": 128.9, "mean_absolute_difference_in_changes_between_members_as_percent_of_their_mean_size": 100.0}}}, {"quantity": "the adsorption energy, in eV"}, {"quantity": "the reaction energy, in eV", "methods_and_checks": [{"for": ["acac"], "about": "Plane-wave PAW DFT on slabs in VASP 6.6.1, with no zero-point terms. A learned potential proposed the structures, r²SCAN+rVV10 converged them, and any other method is a single point on those. This sort of step missed our check against measurements. Against 4 measured apparent activation energies, of silanes with silica's OH and of water with Al–CH₃, with zero-point terms added, r²SCAN+rVV10 was off by 0.27 eV on average (31% of their mean size), and too low in 2. On the same structures the error was 0.26 eV (30%) in HSE06-D3(BJ), 0.28 eV (33%) in rev-vdW-DF2, 0.48 eV (56%) in RPBE. Of 5 differences over 0.3 eV between those cases, r²SCAN+rVV10 had the right sign in 3, and was off by 0.45 eV (55%) on average. One reference was measured in supercritical CO₂, and one is our slope through two measured rates. No barrier of a metal precursor, or on a nitride, was checked. As a rough test of energies, one molecule's ligand exchanges in r²SCAN+rVV10 released this share of a whole cycle's measured heat, which includes the film's condensation: 72% for Al₂O₃. These checks, and any counts of repeated searches, are from calculations in our DFT code, another code. On our DFT code's structures for 81 cases, VASP's barriers and energies differed from that code's by a mean 0.016 eV in r²SCAN+rVV10 (1.4% of their mean size), by 0.009 eV or less in HSE06-D3(BJ) and RPBE (under 1%), and by 0.031 eV in rev-vdW-DF2 (3%). In the 38 quickest of 64 cases that were repeated whole, r²SCAN+rVV10's values differed by a median 0.013 eV (1%). But three of those searches ended with another path or site, and had values up to fourfold, or 1.5 eV, apart. RPBE has no dispersion term, so can put a state that dispersion binds, as it does a large adsorbed molecule, far too high. The methods' agreement is therefore also counted without it. A value “on a cluster” is a hybrid's on the slab, corrected to the named method on a cluster that is cut from it, and so isn't independent of that hybrid's."}, {"for": ["hfac"], "about": "Plane-wave PAW DFT on slabs in VASP 6.6.1, with no zero-point terms. A learned potential proposed the structures, r²SCAN+rVV10 converged them, and any other method is a single point on those. This sort of step missed our check against measurements. Against 4 measured apparent activation energies, of silanes with silica's OH and of water with Al–CH₃, with zero-point terms added, r²SCAN+rVV10 was off by 0.27 eV on average (31% of their mean size), and too low in 2. On the same structures the error was 0.26 eV (30%) in HSE06-D3(BJ), 0.28 eV (33%) in rev-vdW-DF2, 0.48 eV (56%) in RPBE. Of 5 differences over 0.3 eV between those cases, r²SCAN+rVV10 had the right sign in 3, and was off by 0.45 eV (55%) on average. One reference was measured in supercritical CO₂, and one is our slope through two measured rates. No barrier of a metal precursor, or on a nitride, was checked. As a rough test of energies, one molecule's ligand exchanges in r²SCAN+rVV10 released this share of a whole cycle's measured heat, which includes the film's condensation: 72% for Al₂O₃. These checks, and any counts of repeated searches, are from calculations in our DFT code, another code. On our DFT code's structures for 81 cases, VASP's barriers and energies differed from that code's by a mean 0.016 eV in r²SCAN+rVV10 (1.4% of their mean size), by 0.009 eV or less in HSE06-D3(BJ) and RPBE (under 1%), and by 0.031 eV in rev-vdW-DF2 (3%). In the 38 quickest of 64 cases that were repeated whole, r²SCAN+rVV10's values differed by a median 0.013 eV (1%). But three of those searches ended with another path or site, and had values up to fourfold, or 1.5 eV, apart. RPBE has no dispersion term, so can put a state that dispersion binds, as it does a large adsorbed molecule, far too high. The methods' agreement is therefore also counted without it."}], "members": [{"member": "acac", "note": "Its own record lists a doubt.", "r²SCAN+rVV10": 0.91, "HSE06-D3(BJ)": 0.93, "rev-vdW-DF2": 0.88, "RPBE": 0.58}, {"member": "hfac", "note": "Its own record lists a doubt.", "r²SCAN+rVV10": 1.0, "HSE06-D3(BJ)": 0.91, "rev-vdW-DF2": 0.91, "RPBE": 0.42}], "agreement": {"margin": 0.03, "all methods but RPBE": {"on_each_member's_sign": {"agree": 2, "disagree": 0}, "on_each_pair's_order": {"agree": 0, "disagree": 0, "too_close_to_tell": 1}}, "all methods": {"on_each_member's_sign": {"agree": 2, "disagree": 0}, "on_each_pair's_order": {"agree": 0, "disagree": 1}}, "HSE06-D3(BJ) against r²SCAN+rVV10": {"on_each_member's_sign": {"agree": 2, "disagree": 0}, "on_each_pair's_order": {"agree": 0, "disagree": 0, "too_close_to_tell": 1}, "mean_difference": -0.035, "mean_absolute_difference_as_percent_of_the_mean_size": 5.8, "mean_absolute_difference_in_changes_between_members_as_percent_of_their_mean_size": 122.2}, "rev-vdW-DF2 against r²SCAN+rVV10": {"on_each_member's_sign": {"agree": 2, "disagree": 0}, "on_each_pair's_order": {"agree": 0, "disagree": 0, "too_close_to_tell": 1}, "mean_difference": -0.06, "mean_absolute_difference_as_percent_of_the_mean_size": 6.3, "mean_absolute_difference_in_changes_between_members_as_percent_of_their_mean_size": 66.7}, "RPBE against r²SCAN+rVV10": {"on_each_member's_sign": {"agree": 2, "disagree": 0}, "on_each_pair's_order": {"agree": 0, "disagree": 1}, "mean_difference": -0.455, "mean_absolute_difference_as_percent_of_the_mean_size": 47.6, "mean_absolute_difference_in_changes_between_members_as_percent_of_their_mean_size": 277.8}}}]}